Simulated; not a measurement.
{"material": "amorphous Al₉₅Sr₅ oxide", "nominal_atomic_percent": {"Al": 38.38, "O": 59.6, "Sr": 2.02}, "how_its_cells_were_made": "The learned potential PET-MAD-S 1.6 cooled 6 melts of about 99 atoms (starting temperature 3000 to 3600 K) at 67 to 79 K/ps, with its pressure corrected to DFT's, to 45% of their starting temperature, and then to 300 K in a few ps. VASP, in r²SCAN+rVV10 without spin, then relaxed each glass's atoms and volume at 0 K. Springs kept the hot anions from pairing. So fast a quench leaves more disorder than a real glass has, and the composition may really crystallise or unmix.", "cell": "Number 1 of 6. One cell's values scatter about the glass's.", "atoms_in_the_cell": {"Al": 38, "O": 59, "Sr": 2}, "structure": {"method": "A learned potential's quench, last relaxed in r²SCAN+rVV10 by our DFT code.", "cubic_cell_side_angstrom": 10.274, "positions_angstrom": {"Al": [[4.92, 8.02, 4.69], [9.25, 2.65, 4.39], [3.9, 1.82, 1.98], [6.53, 2.15, 1.17], [9.12, 4.1, 1.6], [4.25, 10.25, 0.07], [1.06, 4.62, 5.93], [0.64, 7.16, 3.77], [8.49, 0.61, 7.67], [3.41, 6.22, 6.99], [6.38, 4.33, 3.06], [1.56, 0.81, 7.21], [0.64, 6.23, 8.3], [3.84, 9.14, 7.48], [1.67, 1.74, 4.44], [8.79, 5.46, 4.69], [0.75, 8.45, 6.81], [6.22, 2.64, 5.48], [4.69, 6.22, 9.37], [9.73, 9.1, 9.27], [3.87, 0.46, 4.84], [7.11, 0.21, 4.87], [4.1, 5.04, 4.71], [1.88, 4.02, 2.95], [8.55, 7.18, 1.5], [7.85, 8.08, 3.89], [9.34, 1.04, 1.6], [5.46, 7.5, 1.54], [7.08, 5.09, 10.08], [1.24, 4.71, 0.51], [8.04, 3.74, 7.4], [7.3, 9.48, 0.39], [1.41, 0.1, 0.71], [3.06, 9.16, 2.79], [2.09, 7.64, 0.67], [0.09, 9.92, 4.01], [0.07, 2.4, 9.14], [4.18, 5.02, 1.44]], "O": [[7.7, 5.1, 8.41], [0.91, 3.43, 4.53], [5.63, 5.71, 2.29], [8.84, 8.52, 0.47], [3.79, 6.71, 0.65], [2.83, 4.77, 5.89], [1.26, 6.27, 9.98], [10.17, 10.19, 7.58], [5.12, 1.5, 0.44], [1.06, 8.89, 10.01], [0.44, 8.46, 5.04], [8.14, 4.56, 3.26], [4.41, 7.54, 7.99], [7.57, 3.47, 0.74], [7.56, 10.15, 6.5], [0.4, 4.69, 7.56], [1.74, 7.71, 2.52], [5.61, 4.12, 4.68], [8.0, 9.85, 9.02], [9.84, 7.68, 8.04], [5.45, 2.94, 2.38], [6.41, 8.84, 4.61], [2.13, 9.44, 7.3], [1.57, 2.12, 8.31], [10.22, 3.67, 0.03], [10.17, 0.97, 10.26], [4.22, 0.1, 8.6], [2.75, 4.03, 1.0], [2.76, 1.24, 0.66], [0.29, 5.82, 4.85], [7.09, 7.86, 2.23], [4.22, 0.35, 3.01], [0.54, 4.85, 2.16], [5.43, 1.13, 5.22], [0.33, 10.25, 2.22], [5.26, 4.59, 10.24], [7.84, 6.79, 5.18], [2.67, 1.45, 5.89], [3.01, 9.19, 1.01], [0.02, 1.2, 4.9], [4.37, 7.97, 3.04], [4.08, 9.18, 5.7], [3.28, 5.08, 3.18], [9.47, 2.51, 2.54], [6.3, 6.81, 10.0], [6.46, 3.0, 7.13], [8.56, 5.65, 0.78], [7.61, 1.97, 4.55], [3.69, 5.19, 8.34], [9.32, 7.22, 3.07], [7.63, 0.73, 1.31], [8.57, 9.73, 3.9], [5.58, 9.12, 0.56], [2.64, 2.43, 3.13], [4.54, 6.53, 5.53], [8.91, 2.29, 8.08], [1.77, 6.94, 7.09], [8.8, 3.96, 5.72], [2.07, 10.16, 4.0]], "Sr": [[7.24, 7.58, 7.48], [4.12, 2.81, 8.68]]}}, "density": {"method": "The volume that VASP's r²SCAN+rVV10 gave after the learned potential's quench.", "known_error": "It was 4% from the measured density (root mean square) in 45 oxide glasses and dense films.", "g_per_cm3": 3.28}, "thermal_conductivity": {"method": "Calculated by the harmonic theory of Allen and Feldman, in r²SCAN+rVV10 without spin, by our plane-wave PAW DFT code. That relaxed the cell's atoms again at its volume, to 0.003 eV/Å, and found its force constants by perturbation theory, at 500 eV and Γ. They were interpolated to 4×4×4 wavevectors, with the long-ranged forces of the Born charges. A mode's diffusivity sums its couplings to the others by the heat flux, and we gave that sum's delta function a Gaussian's standard deviation of 1.5 meV, which is four spacings of the lower half of the modes. The modes have Bose–Einstein statistics, and the structure is frozen at every temperature. Anharmonicity, the long free paths of sound waves, any electrons' heat and a film's interfaces are left out.", "known_error": "It usually reads low, and it failed its check on films. For about 55 bulk oxide glasses at room temperature, it gave a median 0.8 of the measured value, and 0.65 to 1.1 for eight in ten. About a quarter of those were measured as diffusivities, which we multiplied by our own heat capacities. For 19 oxide and nitride films the median was 0.8 too, but that range was 0.5 to 1.6, and it predicted the changes between one laboratory's films no better than assuming none. In–Zn and In–Ga–Zn oxides read 0.45 to 0.75, and no oxide of Hf or Zr could be checked. Other temperatures are nearly unchecked, and the cold values can be much lower still, as Si₃N₄'s was at 100 K.", "at_300_k_w_per_m_k": 1.44, "along_x_y_and_z_at_300_k_w_per_m_k": [1.45, 1.5, 1.38], "by_temperature_w_per_m_k": {"100 K": 0.544, "150 K": 0.869, "200 K": 1.12, "250 K": 1.31, "300 K": 1.44, "400 K": 1.62, "500 K": 1.72, "600 K": 1.78}}, "dielectric_response": {"method": "Perturbation theory in r²SCAN+rVV10 by our DFT code, on a shifted 2×2×2 mesh, with the ions' part from the harmonic modes at Γ. One soft mode can dominate that part in a cell.", "known_error": "These weren't themselves checked against measurements. In 356 oxide cells both constants were a median 2% above those of a method in VASP, whose static constant erred by about 25% against measured oxides. That one was 1.6 to 1.8 times too high for five of nine films with much La or Zr, and only 0.4 to 0.6 of the four highest measured constants, those of Nb₂O₅, SrTa₂O₆, LaLuO₃ and a bismuth borate.", "electronic_dielectric_constant": 2.84, "static_dielectric_constant": 9.52, "mean_born_charges_e": {"Al": 2.74, "O": -1.85, "Sr": 2.53}}, "run_times": ["r²SCAN+rVV10 relaxation, perturbation theory with a field and Allen–Feldman sums in our DFT code (99 atoms): 312 s on 16 vCPUs (AMD EPYC)."]}